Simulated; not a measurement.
{"formula": "NaCa2ScBr8", "space_group": "P2/m", "property": "refractive index and optical absorption", "method": {"name": "r²SCAN+rVV10 by independent particles, moved to HSE06's gap, without excitons, local fields, phonons or spin–orbit coupling", "program": "dft", "known_error": "In our tests on 54 crystals with direct gaps over 1.2 eV, it missed the refractive index measured below the gap by 3% on average, while Abbe numbers were about a quarter too high, and absorption near the edge was often only half the measured."}, "notes": ["The onsets rest on HSE06's gap, which is too narrow in such halides, and leave out excitons, which lower a real edge and so take back part of that error. In our tests on five, that gap lay from 1.5 eV under the measured edge of absorption to 0.3 above it.", "The remaining notes are on the crystal's structure and ground state.", "The gap of a halide in r²SCAN+rVV10 is typically 25 to 35% too narrow, by our tests."], "caution": "Some of these results are doubtful; see the notes after them.", "values": {"refractive_index_at_long_wavelengths": 1.83, "electronic_permittivity": 3.34, "refractive_index_at_589_nm": 1.87, "refractive_index_at_589_nm_by_polarisation": {"at 31° from c": 1.85, "at 30° from a": 1.88, "along b": 1.89}, "birefringence_at_long_wavelengths": 0.03, "birefringence_at_589_nm": 0.034, "abbe_number": 25, "onset_of_direct_absorption_at_1_per_μm_eV": 4.43, "onset_above_band_gap_eV": 0.07, "onset_of_direct_absorption_at_10_per_μm_eV": 4.55, "direct_absorption_at_589_nm_per_μm": 0, "efficiency_of_an_ideal_solar_cell_0.5_μm_thick_by_direct_absorption_percent": 0.0}, "structure": {"cell": {"a": 6.369, "b": 8.469, "c": 6.769, "beta": 90.1}, "sites": [["Na", "1a", 0, 0, 0], ["Ca", "2l", 0.5, 0.247, 0.5], ["Sc", "1b", 0, 0.5, 0], ["Br", "2m", 0.2574, 0, 0.3407], ["Br", "2n", 0.2423, 0.5, 0.3297], ["Br", "4o", 0.2357, 0.2754, 0.848]], "relaxed_in": "r²SCAN+rVV10", "starting_structure": "a calculated one from the Alexandria database"}, "ground_state": {"method": "r²SCAN+rVV10", "program": "dft", "energy_above_hull_meV_per_atom": 33, "magnetic_order": "none"}, "notes_on_the_results": {"notes": ["Every transition is moved up by 0.97 eV, which makes the least direct gap 4.39 eV, as in HSE06. The band gap in HSE06 is 4.36 eV, and without phonons nothing is absorbed between the two.", "The transition across r²SCAN+rVV10's least direct gap, at Γ, is weak: its Kane energy 2|p|²/m is 0.17 eV, as a mean over polarisations. The first transition at that point whose mean Kane energy is 1 eV or more lies 2.13 eV higher.", "The polarisations' onsets lie close together: their spread, from where one reaches 1 per μm to where all do, is 0.03 eV.", "Up to 11 eV, the mean ε₂, smoothed by 0.1 eV, has peaks of 2.5 at 4.8 eV, 2.0 at 5.8 eV, 4.8 at 7.5 eV and 4.0 at 9.2 eV.", "Spin–orbit coupling, which is left out, narrows the least direct gap by 0.15 eV, and may move the onsets by as much."]}, "run_times": {"this_property": ["HSE06 single point with band energies (12 atoms, 16 k-points, bands at 6 k-points): 14 s on 16 vCPUs (Intel Xeon).", "r²SCAN+rVV10 single point with independent-particle optics (12 atoms, 48 k-points, 24-point k-mesh for the optics, 127 bands, k·p interpolation between the k-points): 2.3 min on 4 vCPUs (Intel Xeon).", "r²SCAN+rVV10 single point with independent-particle optics (12 atoms, 48 k-points, 1 k-point for the optics, 42 empty bands): 44 s on 4 vCPUs (Intel Xeon).", "Together these used 16 vCPU-minutes."]}}